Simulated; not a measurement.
{"formula": "Nb4AuSiC2", "space_group": "P-6m2", "property": "Bader charges", "method": {"name": "r²SCAN, with Bader's analysis of the density", "program": "our DFT code", "known_error": "In our tests on over 100 crystals, our DFT code's and VASP's mean charges of an element differed by 0.01 e in the median, and by about 0.3 e at most, in perchlorates, where our DFT code's match a calculation with all the electrons."}, "notes": ["Sites are numbered by element in the order of the structure's list, and are given only where an element's atoms differ by 0.05 e or more.", "A Bader charge is not an oxidation state: in a salt it's usually smaller, and in an alloy it also counts how the atoms share the space.", "Our own script averages the atoms' charges, and gives any maximum of the density on a bond between two like atoms of a non-metal or metalloid to those atoms.", "Electrons between the atoms, as in an electride, count as an atom's unless the density has a maximum there.", "The values leave out spin–orbit coupling."], "structure": {"cell": {"a": 3.22, "c": 12.917}, "sites": [["Nb", "2g", 0, 0, 0.3536], ["Nb", "2h", "1/3", "2/3", 0.172], ["Au", "1a", 0, 0, 0], ["Si", "1d", "1/3", "2/3", 0.5], ["C", "2i", "2/3", "1/3", 0.2596]], "relaxed_in": "r²SCAN", "starting_structure": "a calculated one from the Open Quantum Materials Database"}, "values": {"mean_charges_e": {"Nb": 1.44, "Au": -1.09, "Si": -0.91, "C": -1.87}, "charges_of_unlike_sites_e": {"Nb1": 1.34, "Nb2": 1.53}, "mean_basin_volumes_Å3": {"Nb": 12.9, "Au": 23.3, "Si": 18.5, "C": 11.4}}, "ground_state": {"method": "r²SCAN", "program": "our DFT code", "energy_above_hull_meV_per_atom": 100, "magnetic_order": "none"}, "run_times": {"this_property": ["Our DFT code, r²SCAN single point with Bader charges (8 atoms, 900 k-points): 16 s on 4 vCPUs (AMD EPYC)."]}}